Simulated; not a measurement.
{"conductor": "TiSi2 (C54)", "space_group": "Fddd", "boundary": "(011) twin boundary", "disorientation_deg": 88, "guest": "Ni in place of Ti", "series": ["The resistance that guests add to the (011) twin boundary of TiSi2 (C54)", "The resistance that Ni adds to conductors' grain boundaries"], "method": "Landauer transmission at zero bias between two semi-infinite perfect crystals, from plane-wave PAW DFT in our DFT code, in r²SCAN, PBEsol and LAK (the meta-GGA of Lebeda, Aschebrock and Kümmel), all on one structure. The junction's potential comes from a slab of 98 atoms, with about 15 Å or more of each crystal, k-points that span 38 Å or more, a Gaussian smearing of 0.1 eV and no search for lower electronic states. Each crystal's potential comes from a bulk run of its own. The plane waves fade out smoothly around 480 eV in r²SCAN, 360 eV in PBEsol and 570 eV in LAK. The conductance per area, G, is averaged over the electrons' energies at 300 K, with the atoms at rest, and is summed over 1,390 inequivalent k-points in r²SCAN, which the program refined. With G₁ and G₂ the perfect crystals' ballistic conductances, the specific resistance is 1/G − (1/G₁ + 1/G₂)/2, a formula that takes the arriving electrons' directions to be randomised. 1 fΩ m² is 10⁻¹⁵ Ω m². Those sizes and methods are of the cell with 3.53 guests per nm². The clean boundary has the same cutoffs, in its own repeat.", "structure_found_by": "The clean boundary is flat, ordered and at 0 K. 1,394 trials on interatomic potentials, ranked by the learned potential PET-MAD, proposed its forms, at the crystal's own composition. r²SCAN relaxed the best in a periodic bicrystal, whose boundaries are about 12 Å apart, and this is the lowest that ended soundly, or the simplest that ties with it. It was then set between two perfect crystals at r²SCAN's lattice, which were held at the offset of that bicrystal's grains, and r²SCAN relaxed the 19 Å between them again, in a slab with about 7 Å or more of each. At 0.88 guests per nm², a learned potential proposed the guest's sites, r²SCAN relaxed 2 of them, and the lowest sound one was taken. Each denser cell starts from that site in a smaller repeat, with no new search, so it needn't be the lowest form at its coverage, and whether it would form wasn't calculated. Every cell was relaxed as a bicrystal with guests at one of its two boundaries, whose grains could part and slide, and then between perfect crystals as the clean one was. The guests are an ordered array, and not a random one. The dilute guest had no moment over 0.1 μB, so no cell has spin.", "tests": "On 15 ordered grain boundaries in 11 conductors, 25 Å of each crystal in the slab changed the resistance by at most 0.5%. Relaxing a region about 10 Å thicker around each of those boundaries changed its resistance by at most 2%. As a second code, SIESTA with TBtrans repeated 200 of our smaller ordered boundaries in PBEsol, on the same structures and by the same formula. Of those, 95 had a guest, and 183 were drawn at random. It gave no result on 2 more. Our DFT code's whole resistance differed from SIESTA's by a median 1.3%, and by at most 20%. In seven null tests, in which the guest was the host's own atom in a shaken supercell, the resistance came within 1.5% of the clean boundary's, and our margin for a real change is twice that. Without the refined run, what the guests add in the main method moved by a median 0.2% of the clean boundary's resistance, and by at most 3%, in 51 cells of 19 cases. A null test at copper's coherent twin was then 3.6% off, so without that run the margin is 7% at a boundary that reflects under a tenth.", "lab_check": "We found no usable measurement of what a known amount of an impurity adds to a boundary's resistance. On elemental metals' clean boundaries this method missed its lab check, as in earlier studies, since real polycrystals resisted up to several times as much.", "the_dilute_site": {"about": "In r²SCAN, PBEsol and RPBE, on r²SCAN's structures, scaled to each method's lattice, at a fixed length and at 0 K. A negative energy favours the boundary over the guest's lowest such site in the bulk. In 20 tests, twice the area moved such an energy by about 0.04 eV on average (3 to 6% of the mean size), and by 0.2 eV at most. The lab check above isn't of these energies.", "sort": "in place of Ti", "distance_from_the_boundary's_plane_A": 0.01, "segregation_energy_eV": {"r²SCAN": -0.1, "PBEsol": -0.03, "RPBE": -0.07}}, "by_coverage": [{"guests_per_nm2": 0.88, "guests'_spacing_along_their_rows_and_between_those_A": [11.2, 10.1], "doubts": ["Some of these results are doubtful; see the notes after them."], "results": {"r²SCAN": {"specific_resistance_fOhm_m2": 1.25, "conductance_per_fOhm_m2": 0.3467, "perfect_crystal's_ballistic_conductance_per_fOhm_m2": 0.612, "percent_of_channels_reflected": 43.3, "program's_estimate_of_the_k_sum's_error_in_the_conductance_percent": 0.6}, "PBEsol": {"specific_resistance_fOhm_m2": 1.23, "conductance_per_fOhm_m2": 0.3495, "perfect_crystal's_ballistic_conductance_per_fOhm_m2": 0.611, "percent_of_channels_reflected": 42.9, "program's_estimate_of_the_k_sum's_error_in_the_conductance_percent": 0.7}, "LAK": {"specific_resistance_fOhm_m2": 1.24, "conductance_per_fOhm_m2": 0.349, "perfect_crystal's_ballistic_conductance_per_fOhm_m2": 0.616, "percent_of_channels_reflected": 43.3, "program's_estimate_of_the_k_sum's_error_in_the_conductance_percent": 0.7}}, "clean_boundary's_specific_resistance_fOhm_m2": {"r²SCAN": 0.826, "PBEsol": 0.783, "LAK": 0.814}, "added_resistance_fOhm_m2": {"r²SCAN": 0.424, "PBEsol": 0.443, "LAK": 0.427}, "added_as_percent_of_the_clean": {"r²SCAN": 51, "PBEsol": 57, "LAK": 52}, "agreement": "All 3 methods with a value have it raise the resistance, by 51% to 57%.", "in_r²SCAN": {"guest's_neighbours_within_1.25_times_its_shortest_bonds_A": {"Si": [2.48, 2.48, 2.57, 2.57, 2.8, 2.8, 2.82, 2.82, 2.92, 2.93]}, "widening_over_the_clean_boundary_A": -0.01, "grains'_slide_from_the_start_A": 0.0, "largest_change_in_a_distance_under_3.5_A_from_the_start_A": 0.03, "guest's_Bader_charge_e": -0.08}, "notes_on_the_results": {"doubts": ["In r²SCAN and PBEsol and LAK this cell or the clean one lacks the second, refined self-consistent run, so their difference is less sure."]}}, {"guests_per_nm2": 3.53, "guests'_spacing_along_their_rows_and_between_those_A": [4.8, 5.9], "doubts": ["Some of these results are doubtful; see the notes after them."], "results": {"r²SCAN": {"specific_resistance_fOhm_m2": 2.3, "conductance_per_fOhm_m2": 0.2542, "perfect_crystal's_ballistic_conductance_per_fOhm_m2": 0.612, "percent_of_channels_reflected": 58.4, "program's_estimate_of_the_k_sum's_error_in_the_conductance_percent": 0.7}, "PBEsol": {"specific_resistance_fOhm_m2": 2.31, "conductance_per_fOhm_m2": 0.2531, "perfect_crystal's_ballistic_conductance_per_fOhm_m2": 0.611, "percent_of_channels_reflected": 58.6, "program's_estimate_of_the_k_sum's_error_in_the_conductance_percent": 0.7}, "LAK": {"specific_resistance_fOhm_m2": 2.25, "conductance_per_fOhm_m2": 0.2584, "perfect_crystal's_ballistic_conductance_per_fOhm_m2": 0.616, "percent_of_channels_reflected": 58.0, "program's_estimate_of_the_k_sum's_error_in_the_conductance_percent": 0.7}}, "clean_boundary's_specific_resistance_fOhm_m2": {"r²SCAN": 0.826, "PBEsol": 0.783, "LAK": 0.814}, "added_resistance_fOhm_m2": {"r²SCAN": 1.47, "PBEsol": 1.53, "LAK": 1.43}, "added_as_percent_of_the_clean": {"r²SCAN": 178, "PBEsol": 196, "LAK": 176}, "agreement": "All 3 methods with a value have it raise the resistance, by 176% to 196%.", "in_r²SCAN": {"guest's_neighbours_within_1.25_times_its_shortest_bonds_A": {"Si": [2.45, 2.45, 2.63, 2.63, 2.7, 2.7, 2.72, 2.72, 3.01, 3.01]}, "widening_over_the_clean_boundary_A": -0.08, "grains'_slide_from_the_start_A": 0.0, "largest_change_in_a_distance_under_3.5_A_from_the_start_A": 0.19, "guest's_Bader_charge_e": "left out, as the program doubted its basins"}, "notes_on_the_results": {"doubts": ["In r²SCAN and PBEsol and LAK this cell or the clean one lacks the second, refined self-consistent run, so their difference is less sure."]}}], "the_boundary": {"about": "In r²SCAN, for the clean boundary in the periodic bicrystal. A bond joins unlike atoms within 3.47 Å. An atom is disturbed if its neighbours lie, as a root mean square, over a tenth of the shortest bond from their places in either grain.", "lattice_constants_A": [4.779, 8.228, 8.521], "energy_J_m2": 0.273, "excess_volume_A3_per_A2": 0.12, "repeat's_area_A2": 28.3, "the_boundary's_plane_is": "a mirror", "disturbed_atoms_per_nm2": 35.3, "net_bonds_missing_per_nm2": 0.0, "shortest_distances_A": {"bicrystal": {"Si–Si": 2.31, "Si–Ti": 2.48, "Ti–Ti": 3.18}, "bulk": {"Si–Si": 2.52, "Si–Ti": 2.55, "Ti–Ti": 3.19}}}, "structure_at_3.53_guests_per_nm2": {"guest's_place_among_the_atoms_between_counted_from_0": 19, "repeat_in_the_plane_A": [[4.7789, 0.0, 0.0], [0.0, 5.9227, 0.0]], "lower_crystal": {"fills_the_heights_below_A": 2.533, "vectors_A": [[-4.7789, 0.0, 0.0], [0.0, -5.9227, 0.0], [2.3894, 2.8576, 2.9596]], "atoms_A": [["Ti", 1.782, 4.344, 8.933], ["Ti", 0.588, 4.448, 5.974], ["Si", -0.607, 3.623, 2.052], ["Si", -0.607, 5.481, 3.976], ["Si", 0.588, 2.519, 3.976], ["Si", 0.588, 6.377, 7.971]]}, "atoms_between_A": [["Ti", 1.781, 4.551, 3.016], ["Ti", 2.979, 1.589, 3.017], ["Si", 4.174, 5.48, 3.977], ["Si", 0.585, 2.519, 3.978], ["Si", 2.985, 3.515, 5.007], ["Si", 1.781, 0.551, 5.005], ["Ti", 0.594, 4.448, 5.968], ["Ti", 4.17, 1.486, 5.987], ["Si", 2.978, 5.36, 6.919], ["Si", 1.782, 2.413, 6.926], ["Si", 4.189, 3.44, 7.981], ["Si", 0.593, 0.468, 7.991], ["Ti", 1.786, 4.324, 8.919], ["Ti", 2.987, 1.379, 8.92], ["Si", 4.2, 5.261, 9.911], ["Si", 0.583, 2.266, 9.938], ["Si", 1.775, 0.23, 10.752], ["Si", 3.099, 3.267, 10.776], ["Ti", 0.7, 4.131, 11.906], ["Ni", 4.389, 1.181, 11.907], ["Si", 3.099, 3.267, 13.037], ["Si", 1.776, 0.229, 13.061], ["Si", 0.584, 2.265, 13.875], ["Si", 4.2, 5.26, 13.902], ["Ti", 2.987, 1.378, 14.892], ["Ti", 1.786, 4.323, 14.894], ["Si", 0.594, 0.468, 15.822], ["Si", 4.19, 3.439, 15.831], ["Si", 1.783, 2.412, 16.887], ["Si", 2.979, 5.359, 16.894], ["Ti", 4.171, 1.485, 17.826], ["Ti", 0.595, 4.447, 17.844], ["Si", 2.987, 3.514, 18.806], ["Si", 1.782, 0.55, 18.808], ["Si", 4.175, 5.479, 19.836], ["Si", 0.586, 2.518, 19.834], ["Ti", 2.98, 1.588, 20.796], ["Ti", 1.783, 4.55, 20.797]], "upper_crystal": {"fills_the_heights_above_A": 21.28, "vectors_A": [[4.7789, 0.0, 0.0], [0.0, 5.9227, 0.0], [-2.3894, -2.8576, 2.9596]], "atoms_A": [["Ti", 0.589, 4.447, 17.839], ["Ti", 1.784, 4.343, 14.88], ["Si", 2.978, 5.168, 10.958], ["Si", 2.978, 3.311, 12.882], ["Si", 1.784, 6.272, 12.882], ["Si", 1.784, 2.414, 16.877]]}}, "run_times": ["r²SCAN relaxation between two leads, in our DFT code (66 atoms): 9 s on one H200.", "r²SCAN relaxation of a bicrystal and its third vector, in our DFT code, 2 runs (192 atoms): 32 to 196 s each on 32 vCPUs (AMD EPYC).", "r²SCAN relaxation between two leads, in our DFT code, 2 runs (66 to 264 atoms): 40 to 308 s each on 32 vCPUs (AMD EPYC).", "r²SCAN transmission in our DFT code, 2 runs (98 to 392 atoms): 61 to 626 s each on one H100.", "PBEsol transmission in our DFT code (392 atoms): 448 s on one H100.", "LAK transmission in our DFT code (392 atoms): 776 s on one H100.", "PBEsol transmission in our DFT code, 2 runs (98 atoms): 613 to 759 s each on 32 vCPUs (AMD EPYC, Intel Xeon).", "LAK transmission in our DFT code, 2 runs (98 atoms): 1,301 to 1,517 s each on 32 vCPUs (AMD EPYC, Intel Xeon).", "r²SCAN relaxation of a bicrystal and its third vector, in our DFT code, 2 runs (48 atoms): 43 to 93 s each on 16 vCPUs (AMD EPYC, Intel Xeon).", "r²SCAN transmission in our DFT code (98 atoms): 2,184 s on 32 vCPUs (Intel Xeon)."]}